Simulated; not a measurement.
{"formula": "NbAuAl", "space_group": "P-6m2", "property": "plasma frequency and Fermi velocity", "method": {"name": "r²SCAN", "program": "The DFT code and BoltzTraP2 26.3.1", "known_error": "In our tests on 28 metals, its plasma frequencies missed the measured ones by 13% in the median and were mostly too high, most of all in the magnets Fe and FeSn, at 1.7 and 2.6 times the measured."}, "notes": ["BoltzTraP2 interpolated the bands from 768 irreducible k-points. The sums over the Fermi surface are at 300 K, without spin–orbit coupling. The plasma frequency is Drude's, unscreened. All electrons are taken to have one mean free path λ, which isn't calculated. Correlations that make electrons heavier are left out."], "values": {"plasma_frequency_eV": 3.01, "rms_fermi_velocity_1e5_m_per_s": 2.99, "resistivity_times_mean_free_path_1e-16_ohm_m2": 17.2, "lowest_plasma_frequency_eV": 2.81, "highest_plasma_frequency_eV": 3.1, "resistivity_times_mean_free_path_along_best_axis_1e-16_ohm_m2": 16.4, "resistivity_times_mean_free_path_along_worst_axis_1e-16_ohm_m2": 19.0}, "structure": {"cell": {"a": 4.385, "c": 3.038}, "sites": [["Nb", "1a", 0, 0, 0], ["Au", "1d", "1/3", "2/3", 0.5], ["Al", "1f", "2/3", "1/3", 0.5]], "relaxed_in": "r²SCAN", "starting_structure": "a calculated one from the Alexandria database"}, "ground_state": {"method": "r²SCAN", "program": "dft", "energy_above_hull_meV_per_atom": 113, "magnetic_order": "none"}, "notes_on_the_results": {"notes": ["The plasma frequency is 3.10 eV in the ab plane and 2.81 along c, with a root mean square of 3.01. On their own k-mesh, these sums have 0.65 states per eV and atom at the Fermi level.", "The resistivity times λ is 16.4 × 10⁻¹⁶ Ω m² in the ab plane and 19.0 along c, with a harmonic mean of 17.2."]}, "run_times": {"this_property": ["r²SCAN single point with band energies, 5 runs (3 atoms, 1,053 k-points): from 10 s (bands at 324 k-points) to 16 s (bands at 768 k-points) on 4 vCPUs (Intel Xeon), summing to 63 s.", "BoltzTraP2, band interpolation and Boltzmann transport, 3 runs (3 atoms, 3 bands): from 5 s (128 irreducible k-points) to 9 s (768 irreducible k-points) on 4 vCPUs (Intel Xeon), summing to 20 s.", "Together these used 5.5 vCPU-minutes."]}}